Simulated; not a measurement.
{"material": "amorphous Pr₀.₆Ga₀.₄O₁.₅ on Si", "family": "amorphous insulators on silicon, germanium and other cubic channels", "design": {"channel": "Si", "host": "Pr", "guest": "Ga", "share": 0.4, "nitrogen": 0}, "what": "one cell of amorphous Pr₀.₆Ga₀.₄O₁.₅", "formula": "Ga16Pr24O60", "method": "Quenched from the melt with the learned potential PET-MAD, which also gave the vibrations, and relaxed with its cell in r²SCAN (our DFT code). The gap with vibrations is from one snapshot, so its difference from the gap at rest is noisy. A gap is at Γ. It passes over one filled level for every 20 anions, and up to as many empty ones that are spread over fewer than ten atoms. The optical permittivity is from r²SCAN in VASP.", "check_against_measurements": {"summary": "This method failed its check, against internal photoemission from one group on 12 channels and photoemission from seven groups on silicon. Between channels, a change in the insulator's conduction edge over the channel's valence edge was 0.68 eV off (root mean square), where 0.5 was allowed and predicting no change gives 0.70. A change of insulator was 0.69 eV off for electrons, against 0.64, and 0.87 for holes, against 0.92. Without silica, both were about twice as far off as predicting no change. Against internal photoemission, the conduction edges of insulators other than silica lay 0.5 eV too low on silicon, on average, and 0.5 eV too high on germanium. Barriers for holes were 0.7 eV too high on average, and Al₂O₃'s and HfO₂'s on silicon 0.9 to 2.3 eV too high. Nine of the alloy channels weren't compared, SiGe among them. The channel's gap, which the barrier for electrons subtracts, is unchecked, as are the density, the permittivity and the bonds.", "properties": {}}, "known_limit": "Where our DFT code holds a lanthanide's 4f shell in the core, it uses pslibrary's PAW files with an added f projector. That projector was set by agreement with VASP, so a repeat in VASP isn't wholly independent.", "caveats": ["The learned potential treated Pr as La. DFT has Pr with its 4f shell in the core, so the edges leave out any 4f levels.", "By our own rule, a cell is partly crystallised if its cations' strongest Bragg peak is over half a perfect crystal's. Glassy ones have 0.15 to 0.4 of it, and some lie between.", "The hybrid's gaps of these glasses can miss those of real films by about 2 eV either way. Silica's is 9.9 eV against a measured 8.9 (Afanas'ev and Stesmans, 2000)."], "quench_ps": 14.1, "partly_crystallised": false, "density_g_cm3": 5.993, "optical_permittivity_zz": 3.834, "gap_ev": {"r2scan": 3.581, "hse06": 4.595, "dielectric_dependent_pbe0": 5.428, "dielectric_dependent_pbe0_with_vibrations": 5.121}, "cations": {"Ga": {"anions_around": 4.125, "median_bond_angstrom": 1.859}, "Pr": {"anions_around": 7.042, "median_bond_angstrom": 2.493}}, "largest_force_left_ev_angstrom": 0.016, "structure_from_learned_potential": {"lattice_angstrom": [[11.609, 0.0, 0.0], [0.0, 11.609, 0.0], [0.0, 0.0, 11.609]], "sites_fractional": [["Ga", 0.2138, 0.9429, 0.5534], ["Ga", 0.9874, 0.4314, 0.4755], ["Ga", 0.8285, 0.6925, 0.8382], ["Pr", 0.4251, 0.083, 0.4127], ["Pr", 0.9973, 0.1291, 0.6034], ["O", 0.0642, 0.2987, 0.4435], ["O", 0.8048, 0.9461, 0.5338], ["Ga", 0.7192, 0.2876, 0.491], ["O", 0.3512, 0.9897, 0.6254], ["O", 0.8004, 0.2146, 0.9988], ["O", 0.282, 0.1516, 0.8835], ["O", 0.0304, 0.4728, 0.6237], ["O", 0.5555, 0.7583, 0.8101], ["Ga", 0.8824, 0.9555, 0.394], ["O", 0.4281, 0.8822, 0.3359], ["O", 0.9666, 0.301, 0.7915], ["O", 0.5814, 0.5843, 0.209], ["O", 0.4484, 0.9626, 0.8969], ["Pr", 0.3685, 0.8144, 0.744], ["O", 0.1781, 0.2152, 0.6487], ["Pr", 0.4798, 0.362, 0.2577], ["O", 0.7343, 0.6177, 0.7309], ["Ga", 0.9061, 0.9351, 0.8658], ["O", 0.6434, 0.3983, 0.6058], ["Pr", 0.5977, 0.8343, 0.2559], ["O", 0.0596, 0.2282, 0.9945], ["Pr", 0.0773, 0.6695, 0.6034], ["Pr", 0.2058, 0.8735, 0.2607], ["O", 0.0174, 0.5722, 0.4011], ["O", 0.9725, 0.0713, 0.8263], ["O", 0.5117, 0.1627, 0.2459], ["O", 0.6722, 0.3462, 0.3471], ["O", 0.5581, 0.2053, 0.892], ["Pr", 0.7055, 0.1422, 0.2156], ["O", 0.821, 0.9606, 0.9973], ["Pr", 0.6423, 0.9006, 0.9274], ["Pr", 0.9172, 0.8439, 0.1302], ["Pr", 0.1088, 0.17, 0.2867], ["O", 0.478, 0.7731, 0.0841], ["O", 0.2592, 0.817, 0.9228], ["Pr", 0.8478, 0.4406, 0.7116], ["O", 0.181, 0.4548, 0.9782], ["O", 0.2378, 0.6972, 0.3245], ["O", 0.4396, 0.2319, 0.5621], ["O", 0.3859, 0.4139, 0.704], ["Ga", 0.9064, 0.6905, 0.3787], ["Ga", 0.6676, 0.2954, 0.9594], ["Pr", 0.1463, 0.0134, 0.9681], ["O", 0.465, 0.4675, 0.4457], ["O", 0.1068, 0.356, 0.2085], ["Pr", 0.5601, 0.5552, 0.8036], ["O", 0.0202, 0.8492, 0.9332], ["O", 0.8339, 0.4121, 0.496], ["Ga", 0.0578, 0.3725, 0.0622], ["O", 0.5988, 0.9933, 0.109], ["O", 0.3378, 0.5358, 0.173], ["O", 0.3049, 0.9772, 0.1033], ["O", 0.7098, 0.436, 0.8941], ["O", 0.4452, 0.6431, 0.6472], ["Pr", 0.1738, 0.3037, 0.8169], ["Pr", 0.4429, 0.1259, 0.7425], ["Pr", 0.7634, 0.5202, 0.0932], ["O", 0.3034, 0.2387, 0.3486], ["O", 0.2403, 0.5441, 0.5303], ["O", 0.955, 0.0939, 0.3971], ["O", 0.6365, 0.3345, 0.1118], ["Ga", 0.9229, 0.2018, 0.907], ["Pr", 0.1346, 0.5623, 0.2339], ["Pr", 0.3883, 0.6809, 0.4439], ["Pr", 0.4415, 0.1295, 0.05], ["O", 0.075, 0.9488, 0.6226], ["O", 0.5975, 0.7265, 0.4403], ["O", 0.6093, 0.9976, 0.679], ["O", 0.8117, 0.6492, 0.259], ["O", 0.0887, 0.7269, 0.1323], ["O", 0.2169, 0.0152, 0.4088], ["O", 0.2202, 0.6365, 0.761], ["O", 0.7764, 0.6988, 0.9883], ["O", 0.0654, 0.9942, 0.153], ["Ga", 0.3779, 0.8705, 0.0105], ["Ga", 0.4626, 0.6181, 0.1116], ["Ga", 0.3276, 0.4458, 0.0362], ["Pr", 0.2499, 0.3364, 0.5087], ["O", 0.3726, 0.3088, 0.0857], ["O", 0.9787, 0.8301, 0.3535], ["O", 0.8339, 0.6761, 0.517], ["O", 0.4382, 0.5433, 0.9702], ["O", 0.7766, 0.9464, 0.2729], ["O", 0.8099, 0.8439, 0.7814], ["Ga", 0.7071, 0.0668, 0.5765], ["Ga", 0.492, 0.3804, 0.5772], ["O", 0.7937, 0.1994, 0.609], ["Ga", 0.315, 0.5531, 0.6685], ["Pr", 0.6847, 0.545, 0.4136], ["Pr", 0.1116, 0.6664, 0.934], ["Pr", 0.6899, 0.7923, 0.6151], ["O", 0.2518, 0.7859, 0.5639], ["O", 0.6499, 0.1345, 0.4433], ["O", 0.9662, 0.6303, 0.7946], ["O", 0.9577, 0.4923, 0.0617]]}, "structure_after_r2scan": {"lattice_angstrom": [[11.524, -0.288, -0.088], [-0.288, 11.145, 0.202], [-0.088, 0.202, 11.784]], "sites_fractional": [["Ga", 0.2123, 0.9313, 0.5365], ["Ga", 0.9952, 0.4151, 0.4882], ["Ga", 0.8378, 0.7152, 0.8476], ["Pr", 0.4335, 0.0757, 0.4278], ["Pr", 0.008, 0.1101, 0.5787], ["O", 0.0804, 0.2882, 0.4535], ["O", 0.8161, 0.9399, 0.5221], ["Ga", 0.7332, 0.2806, 0.4739], ["O", 0.3374, 0.0042, 0.6204], ["O", 0.7914, 0.2694, 0.0564], ["O", 0.2705, 0.1918, 0.8949], ["O", 0.0186, 0.4436, 0.6427], ["O", 0.5119, 0.7806, 0.8959], ["Ga", 0.8809, 0.9489, 0.3775], ["O", 0.438, 0.8798, 0.3468], ["O", 0.9022, 0.309, 0.8327], ["O", 0.5811, 0.5901, 0.2006], ["O", 0.4292, 0.9934, 0.8718], ["Pr", 0.3642, 0.8326, 0.7417], ["O", 0.1987, 0.2181, 0.6593], ["Pr", 0.4597, 0.3468, 0.2607], ["O", 0.7253, 0.6379, 0.7524], ["Ga", 0.9245, 0.9655, 0.8432], ["O", 0.6722, 0.4004, 0.5809], ["Pr", 0.5875, 0.8317, 0.2352], ["O", 0.0379, 0.218, 0.0057], ["Pr", 0.0884, 0.6634, 0.6131], ["Pr", 0.2433, 0.8652, 0.2406], ["O", 0.0397, 0.5708, 0.4245], ["O", 0.0252, 0.0847, 0.7919], ["O", 0.4994, 0.1361, 0.2478], ["O", 0.6614, 0.3353, 0.3284], ["O", 0.5828, 0.1875, 0.8783], ["Pr", 0.6929, 0.1506, 0.2196], ["O", 0.8327, 0.0441, 0.9456], ["Pr", 0.6385, 0.9728, 0.8827], ["Pr", 0.9316, 0.8421, 0.1311], ["Pr", 0.1277, 0.1657, 0.2781], ["O", 0.4164, 0.7618, 0.12], ["O", 0.252, 0.8258, 0.9106], ["Pr", 0.8287, 0.4554, 0.7172], ["O", 0.1692, 0.4416, 0.9662], ["O", 0.259, 0.6817, 0.3247], ["O", 0.4518, 0.2408, 0.5653], ["O", 0.4319, 0.4284, 0.7156], ["Ga", 0.9177, 0.6736, 0.3889], ["Ga", 0.6565, 0.3029, 0.9635], ["Pr", 0.1577, 0.0195, 0.97], ["O", 0.4727, 0.4745, 0.4478], ["O", 0.0853, 0.3553, 0.2104], ["Pr", 0.5497, 0.584, 0.8431], ["O", 0.0054, 0.8608, 0.9367], ["O", 0.8471, 0.4004, 0.4428], ["Ga", 0.0468, 0.3712, 0.0623], ["O", 0.5972, 0.9899, 0.0807], ["O", 0.3197, 0.5017, 0.1808], ["O", 0.3217, 0.9707, 0.0816], ["O", 0.6964, 0.4529, 0.9046], ["O", 0.4674, 0.6705, 0.6663], ["Pr", 0.1092, 0.2964, 0.8104], ["Pr", 0.3907, 0.1604, 0.7453], ["Pr", 0.7767, 0.517, 0.0944], ["O", 0.3137, 0.2361, 0.3603], ["O", 0.2534, 0.5393, 0.5551], ["O", 0.9625, 0.091, 0.379], ["O", 0.5746, 0.3097, 0.0955], ["Ga", 0.8851, 0.2011, 0.9526], ["Pr", 0.1263, 0.5597, 0.242], ["Pr", 0.4018, 0.6846, 0.4532], ["Pr", 0.4433, 0.1375, 0.0427], ["O", 0.0689, 0.9116, 0.5967], ["O", 0.6109, 0.7252, 0.4276], ["O", 0.6136, 0.9682, 0.6637], ["O", 0.8344, 0.6244, 0.2614], ["O", 0.1007, 0.7299, 0.1296], ["O", 0.2254, 0.0011, 0.3939], ["O", 0.2317, 0.6301, 0.7705], ["O", 0.8008, 0.7038, 0.9995], ["O", 0.0844, 0.9937, 0.1541], ["Ga", 0.3951, 0.8589, 0.9883], ["Ga", 0.4411, 0.602, 0.1223], ["Ga", 0.3038, 0.4088, 0.0442], ["Pr", 0.2665, 0.3384, 0.5138], ["O", 0.3163, 0.2674, 0.1197], ["O", 0.9746, 0.8225, 0.3427], ["O", 0.8392, 0.6517, 0.523], ["O", 0.424, 0.5147, 0.9878], ["O", 0.7757, 0.9439, 0.2551], ["O", 0.8085, 0.8671, 0.7831], ["Ga", 0.7153, 0.0548, 0.5712], ["Ga", 0.5154, 0.3923, 0.5819], ["O", 0.8143, 0.1893, 0.5947], ["Ga", 0.3366, 0.5577, 0.6851], ["Pr", 0.6856, 0.5378, 0.3924], ["Pr", 0.1105, 0.6646, 0.9352], ["Pr", 0.7, 0.7781, 0.6009], ["O", 0.2636, 0.7793, 0.5657], ["O", 0.6544, 0.1264, 0.4403], ["O", 0.9648, 0.6408, 0.7911], ["O", 0.9704, 0.5107, 0.0568]]}, "run_times": ["r²SCAN and HSE06 on the channel's crystal in our DFT code (8 atoms): 26 s on 16 vCPUs (Intel Xeon).", "melt, quench and vibrations of the glass with PET-MAD, 6 runs (100 atoms): 980 to 1,874 s each on 4 vCPUs (AMD EPYC, Intel Xeon).", "r²SCAN relaxation of the glass in our DFT code, 6 runs (100 atoms): 246 to 1,194 s each on 16 vCPUs (Intel Xeon).", "levels of the glass in our DFT code, once with HSE06 and twice with dielectric-dependent PBE0, 6 runs (100 atoms): 304 to 681 s each on 16 vCPUs (AMD EPYC, Intel Xeon).", "melt and quench of the insulator on the channel with PET-MAD, 10 runs (219 atoms): 520 to 1,505 s each on 16 vCPUs (AMD EPYC, Intel Xeon).", "r²SCAN relaxation of the stack in our DFT code, 10 runs (219 atoms): 236 to 519 s each on 16 vCPUs (Intel Xeon)."]}